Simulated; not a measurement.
{"formula": "K3Cu2Cl9", "space_group": "P-3m1", "property": "electric field gradients and quadrupole couplings", "method": {"name": "r²SCAN", "program": "dft", "known_error": "In our tests on 74 crystals, none a known magnet or with a U, 83 quadrupole couplings lay typically 10% from the measured ones, but small ones can be far off, and in four salts with nearly degenerate d orbitals Fe's Mössbauer splittings were mostly 1.6 to 3 times too large."}, "notes": ["The gradients are for atoms at rest. Vzz is the tensor's principal value of largest size. A coupling is the size of eQVzz/h, for the isotope's tabulated quadrupole moment Q (Stone, IAEA, INDC(NDS)-0833, 2021). A site's number counts its element's sites in the structure's order.", "The gradients are those of the magnetic state, whose order, uneven filling of the orbitals or slight distortion can give a site a gradient or an asymmetry that the structure's symmetry forbids. Where it makes a site's atoms differ, the largest is given. An NQR line leaves out the hyperfine field of that order, which would split it.", "The remaining notes are on the crystal's structure and ground state.", "r²SCAN can choose the wrong magnetic order, or give one to a crystal that really has none."], "caution": "The crystal's structure or ground state is in some doubt; see the notes after the results.", "structure": {"cell": {"a": 6.796, "c": 8.394}, "sites": [["K", "1a", 0, 0, 0], ["K", "2d", "1/3", "2/3", 0.3467], ["Cu", "2d", "1/3", "2/3", 0.8288], ["Cl", "3e", 0.5, 0, 0], ["Cl", "6i", 0.1725, 0.8275, 0.6785]], "relaxed_in": "r²SCAN", "starting_structure": "a calculated one from the Alexandria database"}, "values": {"sites": {"K1": {"Vzz_1e21_V_per_m2": -0.44, "asymmetry": 0.0, "isotope": "39K", "quadrupole_coupling_size_MHz": 0.638, "highest_NQR_line_MHz": 0.319}, "K2": {"Vzz_1e21_V_per_m2": 0.31, "asymmetry": 0.0, "isotope": "39K", "quadrupole_coupling_size_MHz": 0.458, "highest_NQR_line_MHz": 0.229}, "Cu": {"Vzz_1e21_V_per_m2": 0.24, "asymmetry": 0.0, "Vzz_axis": "along c", "isotope": "63Cu", "quadrupole_coupling_size_MHz": 1.29, "highest_NQR_line_MHz": 0.647}, "Cl1": {"Vzz_1e21_V_per_m2": 23.4, "asymmetry": 0.0, "isotope": "35Cl", "quadrupole_coupling_size_MHz": 46.1, "highest_NQR_line_MHz": 23.1}, "Cl2": {"Vzz_1e21_V_per_m2": 21.9, "asymmetry": 0.02, "isotope": "35Cl", "quadrupole_coupling_size_MHz": 43.3, "highest_NQR_line_MHz": 21.6}}}, "ground_state": {"method": "r²SCAN", "program": "dft", "energy_above_hull_meV_per_atom": 39, "magnetic_order": "antiferromagnetic"}, "notes_on_the_results": {"notes": ["By Löwdin's projections, Cu's d orbitals hold 9.28 electrons, and dxy + dx²−y² − (dxz + dyz)/2 − dz² is −0.01, with z along the axis of Vzz. These counts move charge from anions to cations, so they compare only between sites with like neighbours, and to about 0.03 electron. A positive imbalance makes Vzz more positive, but uneven p orbitals, which aren't counted, often outweigh it.", "The remaining notes are on the crystal's structure and ground state.", "Without a U, the gap in r²SCAN of a compound with moments on an open d shell can be several times too narrow."]}, "run_times": {"this_property": ["r²SCAN single point with electric field gradients (14 atoms, 144 k-points, spin-polarised): 61 s on 16 vCPUs (Intel Xeon).", "r²SCAN single point (14 atoms, 144 k-points, spin-polarised): 33 s on 16 vCPUs (Intel Xeon).", "Together these used 25 vCPU-minutes."]}}